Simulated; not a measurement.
{"formula": "Fe2C2N3H3F5", "space_group": "C2/c", "property": "magnetic ground state among collinear orders", "method": {"name": "r²SCAN", "program": "dft", "known_error": "On oxides and halides that come out as metals without a U in our tests, it told rightly whether a magnet has a net moment or is an antiferromagnet in 25 of 44, and gave moments to 32 of 38 that have no magnetic order. Its competing phases and elements may have used one too. Put on one zero, their energies agreed within 0.13 meV per atom in nine of ten, but about one magnetic run in fifty ended in another state."}, "notes": ["The moments are spins alone, and a site's is that within a sphere whose radius is about 0.4 of its atom's shortest bond.", "A label such as Fe2 counts that element's sites, in the structure's order.", "Without a U, r²SCAN can turn an insulating oxide or halide with moments into a metal.", "r²SCAN can give a metal moments that are too large, or that the real one lacks, and can choose the wrong order."], "caution": "Some of these results are doubtful; see the notes after them.", "structure": {"cell": {"a": 11.699, "b": 9.462, "c": 7.479, "beta": 129.09}, "sites": [["Fe", "4a", 0, 0, 0], ["Fe", "4c", 0.25, 0.25, 0], ["C", "8f", 0.1177, 0.4552, 0.3818], ["N", "4e", 0, 0.3695, 0.25], ["N", "8f", 0.0755, 0.4122, 0.8345], ["H", "4e", 0, 0.2613, 0.25], ["H", "8f", 0.2294, 0.4193, 0.5071], ["F", "4e", 0, 0.076, 0.25], ["F", "8f", 0.1503, 0.139, 0.7091], ["F", "8f", 0.1522, 0.1386, 0.0878]], "relaxed_in": "r²SCAN", "starting_structure": "a measured one from the Crystallography Open Database"}, "values": {"magnetic_order": "antiferromagnetic", "kind_of_order_is_decided_in_this_method": true, "net_moment_μB_per_formula_unit": 0.0, "site_moments_μB": {"Fe2": [3.66, -3.66], "Fe1": [3.79, -3.79], "F2": [0.13, -0.13]}, "list_of_orders": [{"order": "the ground state's order (spins opposed in all of the Fe–Fe pairs at 3.72 Å, half at 3.78 Å, all at 4.56 Å and all at 6.04 Å)", "energy_meV_per_magnetic_atom": -64}, {"order": "spins opposed in half of the Fe–Fe pairs at 3.72 Å, 3/4 at 3.78 Å, half at 4.56 Å and half at 6.04 Å", "energy_meV_per_magnetic_atom": -63}, {"order": "spins opposed in none of the Fe–Fe pairs at 3.72 Å, all at 3.78 Å, none at 4.56 Å and none at 6.04 Å", "energy_meV_per_magnetic_atom": -55}, {"order": "spins opposed in all of the Fe–Fe pairs at 3.72 Å, half at 3.78 Å, none at 4.56 Å and none at 6.04 Å", "energy_meV_per_magnetic_atom": -53}, {"order": "parallel spins", "energy_meV_per_magnetic_atom": 0}]}, "ground_state": {"method": "r²SCAN", "program": "dft", "energy_above_hull_meV_per_atom": 98}, "notes_on_the_results": {"notes": ["By their coarse meshes of k-points, the list's energies can be several meV off.", "The crystal's relaxation began in space group Imma with 30 atoms in the primitive cell, and didn't keep that symmetry.", "Spins are opposed in all of the Fe1–Fe1 pairs at 3.74 Å and in all of the Fe1–Fe2 pairs at 3.76 Å. The pairs that F bridges at over 140° are Fe–F–Fe at 3.76 Å (148°), all opposed; and Fe–F–Fe at 3.79 Å (147°), all parallel.", "This is the lowest state found from 12 collinear starts. The list's distances and energies, per Fe, are from rougher runs with fewer k-points, on the structure to which parallel spins first relaxed. With the two compared states relaxed and with the full k-points, this state lies 56 meV per Fe below parallel spins. The list leaves out further states, from −38 up.", "Parallel spins gain 16.8 meV per Fe by a distortion that changes the crystal's symmetry, to which an opposed order led, and the comparison allows for that.", "The ground state's Fermi level lies about 0.3 eV above a gap of about 1.5 eV, with 2 electrons between them for every 30 atoms."]}}